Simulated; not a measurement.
{"formula": "Ta3Ir4Al", "space_group": "P4/mmm", "property": "relaxed structure and formation energy", "method": {"name": "r²SCAN", "program": "dft", "known_error": "On alloys and other crystals with few anions or none in our tests, it missed measured formation enthalpies by 0.05 eV per atom and volumes by 1.5% on average. Its competing phases and elements may have used one too. Put on one zero, their energies agreed within 0.13 meV per atom in nine of ten, but about one magnetic run in fifty ended in another state."}, "notes": ["A learned potential took the relaxation's first steps, and DFT finished it. No distortion of lower symmetry was looked for, except any that an order of spins or orbitals brings, so the crystal may be unstable against one.", "The values with spin–orbit coupling rest on a further run, with no atom moved. All the others leave it out.", "The hull is built from a list of measured and predicted phases of these elements, in the same method. Most of those were relaxed by a learned potential and then loosely by DFT, which in a few left the potential's cell as it was.", "In our tests the cohesive energies of 22 transition metals missed by 0.4 eV per atom on average, and a compound carries its elements' errors in proportion.", "The states at the Fermi level are averaged over about 0.1 eV.", "A label such as Ta1 counts that element's sites, in the structure's order.", "The formation energy is relative to bcc Ta, fcc Ir and fcc Al.", "Our list of phases has no other structure of this formula, so none was compared."], "structure": {"cell": {"a": 2.884, "c": 14.641}, "sites": [["Ta", "1a", 0, 0, 0], ["Ta", "2g", 0, 0, 0.2618], ["Ir", "2h", 0.5, 0.5, 0.1296], ["Ir", "2h", 0.5, 0.5, 0.3915], ["Al", "1b", 0, 0, 0.5]], "relaxed_in": "r²SCAN", "before_relaxation": {"source": "a calculated one from the Alexandria database", "space_group": "P4/mmm", "cell": {"a": 2.898, "c": 14.785}, "sites": [["Ta", "1a", 0, 0, 0], ["Ta", "2g", 0, 0, 0.2607], ["Ir", "2h", 0.5, 0.5, 0.1294], ["Ir", "2h", 0.5, 0.5, 0.3909], ["Al", "1b", 0, 0, 0.5]]}}, "values": {"formation_energy_eV_per_atom": -0.771, "energy_above_hull_meV_per_atom": 6, "cohesive_energy_eV_per_atom": 7.77, "band_gap_eV": 0.0, "states_at_fermi_level_per_eV_per_atom": 0.57, "unenhanced_sommerfeld_coefficient_mJ_per_K2_per_mol_of_atoms": 1.35, "density_g_per_cm3": 18.25, "volume_Å3_per_atom": 15.22, "magnetic_order": "none", "formation_energy_with_spin_orbit_eV_per_atom": -0.766, "band_gap_with_spin_orbit_eV": 0.0, "states_at_fermi_level_with_spin_orbit_per_eV_per_atom": 0.58, "dimensions_of_bonding": 3, "is_polar": false, "nearest_neighbours_Å": {"Ir–Al": 2.59, "Ta–Ir": 2.79}, "neighbours": {"Ta1": "8 Ir at 2.79 Å and 4 Ta at 2.88 Å [cuboctahedron]", "Ta2": "8 Ir (4 at 2.79 and 4 at 2.81 Å) and 4 Ta at 2.88 Å [cuboctahedron]", "Ir1": "8 Ta (4 at 2.79 and 4 at 2.81 Å) and 4 Ir at 2.88 Å [cuboctahedron]", "Ir2": "4 Al at 2.59 Å, 4 Ta at 2.79 Å and 4 Ir at 2.88 Å", "Al": "8 Ir at 2.59 Å and 4 Al at 2.88 Å [distorted cuboctahedron]"}, "shortest_distances_of_other_pairs_Å": {"Ta–Al": 3.49}, "lowest_mixture_of_other_formulas": [{"formula": "TaIr", "space_group": "Cmcm", "share_of_atoms": 0.5, "formation_energy_eV_per_atom": -0.652, "structure_is_by_analogy": true}, {"formula": "Ir2TaAl", "space_group": "P4/mmm", "share_of_atoms": 0.5, "formation_energy_eV_per_atom": -0.901, "structure_is_from": "Alexandria"}], "energy_above_that_mixture_meV_per_atom": 6}, "notes_on_the_results": {"notes": ["The TaIr in the mixture lies 11 meV per atom below a measured form, which is in space group Pmma (COD 1523600).", "The relaxed crystal is itself among the listed phases, one from Alexandria.", "No lower state came from starting with parallel or opposed spins."]}, "run_times": {"relaxation_and_ground_state": ["The learned potential PET-MAD, first guess at the structure, which DFT may not use (8 atoms): 16 s on 4 vCPUs (AMD EPYC).", "r²SCAN single point, 12 runs: from 7 s (8 atoms, 288 k-points, light settings) to 23 s (16 atoms, 144 k-points, spin-polarised, light settings) on 4 vCPUs, summing to 2.9 min.", "r²SCAN relaxation, 2 runs (8 atoms): 19 s (324 k-points, 5 steps) and 28 s (864 k-points, 4 steps) on 4 vCPUs (Intel Xeon Platinum 8259CL).", "r²SCAN single point with band energies (8 atoms, 392 k-points, bands at 198 k-points): 32 s on 4 vCPUs (Intel Xeon Platinum 8488C).", "r²SCAN single point with density of states (8 atoms, 162 k-points, 1,296-point k-mesh for the density of states): 12 s on 4 vCPUs (Intel Xeon Platinum 8488C).", "r²SCAN+SOC single point with density of states (8 atoms, 162 k-points, 1,296-point k-mesh for the density of states): 61 s on 4 vCPUs (Intel Xeon Platinum 8488C).", "Together these used 23 vCPU-minutes."]}}